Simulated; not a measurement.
{"formula": "CuGePS", "space_group": "R3m", "property": "doping limits", "method": {"name": "r²SCAN supercells of the charged native defects, at one k-point, corrected for their size, and set against HSE06's band edges", "program": "VASP 6.6.1, with our DFT code for the band edges and the permittivity, and pydefect 0.10.1 for the correction", "known_error": "Where two crystals' limits differed by 0.75 eV or more, the one with the lower value had reached the higher measured carrier density in 26 of 26 p-type pairs, mostly against three oxides, and 36 of 47 n-type ones, and in wide gaps the limits can be too hopeful by 0.7 eV or more."}, "notes": ["A limit is the Fermi level at which the first of these native defects costs nothing, and says nothing of whether a dopant dissolves or is shallow.", "The remaining notes are on the crystal's structure and ground state.", "r²SCAN puts Cu's and Ag's filled d levels too high, so such a compound's gap is typically 0.6 to 1.1 eV too narrow, and can close."], "values": {"host_band_gap_eV": 0.64, "p_type_limit_above_valence_band_eV": -0.67, "n_type_limit_below_conduction_band_eV": -0.28, "growth_for_these_limits": "the best for each doping"}, "structure": {"cell": {"a": 3.747, "c": 18.463}, "sites": [["Cu", "3a", 0, 0, 0], ["Ge", "3a", 0, 0, 0.4928], ["P", "3a", 0, 0, 0.8798], ["S", "3a", 0, 0, 0.3731]], "relaxed_in": "r²SCAN", "starting_structure": "a calculated one, made by putting other elements into a structure from the Materials Project or the Crystallography Open Database and relaxing it with the learned potential PET-OMat"}, "ground_state": {"method": "r²SCAN", "program": "our DFT code", "energy_above_hull_meV_per_atom": 0, "magnetic_order": "none"}, "notes_on_the_results": {"notes": ["The limits are from vacancies of Cu, Ge, P and S; interstitial Cu, Ge, P and S; the antisites S on P, S on Cu, S on Ge, P on Cu, P on Ge, Cu on S, Cu on P, Ge on Cu, P on S, Cu on Ge, Ge on S and Ge on P. Net charges are in brackets, with any spin. With its electrons paired, each is taken at its usual charges, or, if it has none, at growing charges of both signs, up to one that is too great for it, and beyond 4 only as far as its ions' full charges lead. Unpaired electrons are tried where one of those states has a level for them. A listed state needn't be the defect's stable one anywhere in the gap, and at a high charge may include carriers that the host traps beside it. The supercell has 48 atoms, and its images lie 9.9 Å apart. There, at one mean-value k-point, away from Γ, VASP relaxed 80 defect structures with PBEsol, and then, with r²SCAN, each defect's best at each charge that it held. A relaxation stops, often at its first step in the second functional, once it is predicted to gain under 4 meV more in the first or 8 meV in the second, and that gain is counted. One that runs out of steps may have up to 50 meV left. The size correction (after Kumagai and Oba) uses a static permittivity of 11.7 to 13.2 by axis, from our DFT code's perturbation theory with r²SCAN. That functional gives this crystal next to no gap, so the permittivity is a rough one, from a coarse k-mesh that avoids the points of high symmetry.", "Aligned by the mean electrostatic potential, HSE06's valence-band top lies 0.53 eV below r²SCAN's, and its conduction-band bottom 0.06 eV above r²SCAN's, whose gap is 0.06 eV with the supercell's settings. The chemical potentials are bounded by the crystal's competing phases, calculated in our DFT code with r²SCAN at 0 K. Any lower form of its own formula is ignored.", "p-type limit: −0.67 eV, counted from the valence-band top into the gap, and so inside the band. Only with the Fermi level there would Ge on Cu (3+) cost nothing. This is in the growth that favours p-type doping most, with chemical potentials, counted from the elements at 0 K, of −0.08 eV for Cu, −0.11 eV for Ge, −0.22 eV for P and −0.77 eV for S, in equilibrium with solid Cu₂P from Alexandria, solid CuP₂ from the Materials Project and solid Cu₃GeS₄ from Alexandria. The limit depends on how stable solid Cu₂P and solid Cu₃GeS₄ really are, for which only a predicted structure was used.", "In that growth, with the Fermi level at the valence-band top, the formation energies, in the order in which the donors would pin it, are 2.01 eV for Ge on Cu (3+), 0.97 eV for P on Ge (+), 0.97 eV for S on P (+), 1.04 eV for interstitial Cu (+), 3.56 eV for interstitial P (3+), 2.46 eV for interstitial Ge (2+), 5.52 eV for P on Cu (4+), 3.22 eV for P on Cu (2+), 3.35 eV for interstitial P (2+, spin 1/2) and 2.54 eV for interstitial P (+). Where a defect costs more at a greater charge, by these energies it never takes that charge with the Fermi level in the gap. Ge on Cu (3+) has 3 S at 2.29 Å and 1 P at 2.41 Å, where Cu had 1 P at 2.22 Å and 3 S at 2.28 Å.", "n-type limit: −0.28 eV, counted from the conduction-band bottom into the gap, and so inside the band. Only with the Fermi level there would the Cu vacancy (−), Cu on Ge (3−) and Ge on P (−) cost nothing. By HSE06's edges that is too near the edge to tell whether n-type doping is hindered. This is in the growth that favours n-type doping most, with chemical potentials, counted from the elements at 0 K, of −0.39 eV for Cu, −0.12 eV for Ge, −0.07 eV for P and −0.59 eV for S, in equilibrium with solid CuGe₂P₃ from Alexandria. The limit depends on how stable solid CuGe₂P₃ really is, for which only a predicted structure was used.", "In that growth, with the Fermi level at the conduction-band bottom, the formation energies, in the order in which the acceptors would pin it, are 0.28 eV for the Cu vacancy (−), 0.83 eV for Cu on Ge (3−), 0.28 eV for Ge on P (−), 0.89 eV for Cu on Ge (2−, spin 1/2), 1.51 eV for the P vacancy (3−), 0.61 eV for P on S (−), 2.11 eV for the Ge vacancy (3−, spin 1/2), 3.01 eV for the Ge vacancy (4−), 1.53 eV for Cu on P (2−), 3.63 eV for Cu on P (4−), 4.03 eV for Cu on S (3−), 3.10 eV for Cu on S (2−, spin 1/2), 2.29 eV for Cu on S (−), 4.97 eV for interstitial S (2−), 3.27 eV for interstitial P (−) and 4.42 eV for interstitial S (−, spin 1/2). Where a defect costs more at a greater charge, by these energies it never takes that charge with the Fermi level in the gap. Around the Cu vacancy (−), its nearest P (at first 2.22 Å away) moves about 0.05 Å inwards, and its 3 nearest S (at first 2.28 Å away) move about 0.1 Å inwards.", "The S vacancy (2+), the S vacancy (+), the P vacancy (3+), the P vacancy (+), the P vacancy (2+), interstitial Ge (4+), interstitial Ge (3+), S on Cu (3+), S on Cu (+), S on Cu (2+), S on Ge (2+), S on Ge (+), P on Cu (3+), Cu on S (+), Cu on P (2+), Cu on P (+) and the P vacancy (−) are left out, since each doesn't hold that charge here, and takes electrons from the valence band or from distant atoms. Ge on Cu (+), the S vacancy (2−), interstitial P (3−), Ge on S (2−) and Ge on S (−) are left out, since each doesn't hold that charge here, and gives electrons to the conduction band or to distant atoms. Whether a defect holds a charge was tested only in PBEsol or r²SCAN, so a state that is left out might be held with the Fermi level between r²SCAN's band edge and HSE06's. Both limits lie beyond r²SCAN's own band edges, so such a state could pin the Fermi level sooner. A hole or an electron in a wide orbital that is made of a band's own states is taken to move with that band's edge from r²SCAN to HSE06. The formation energies above include that change, which is 1.05 eV for P on Cu (4+), 0.11 eV for the Ge vacancy (4−), 0.11 eV for Cu on S (3−), 0.06 eV for Cu on S (2−, spin 1/2) and 0.53 eV for Cu on Ge (2−, spin 1/2)."]}, "run_times": {"this_property": ["Our DFT code, r²SCAN single point, 2 runs (4 atoms): 5 s (108 k-points) and 19 s (2,916 k-points) on 4 vCPUs (AMD EPYC).", "Our DFT code, HSE06 single point with band energies, 2 runs (4 atoms, 196 k-points): 21 s (bands at 1 k-point) and 25 s (bands at 3 k-points) on 16 vCPUs (AMD EPYC).", "Our DFT code, HSE06 single point (4 atoms, 196 k-points): 13 s on 16 vCPUs (AMD EPYC).", "Our DFT code, r²SCAN single point with band energies (4 atoms, 256 k-points, bands at 4 k-points): 6 s on 4 vCPUs (AMD EPYC).", "Our DFT code, r²SCAN DFPT permittivity and Born charges with their ground state (4 atoms, 108 k-points): 81 s on 4 vCPUs (AMD EPYC).", "Our DFT code, r²SCAN DFPT Γ-point phonons with their ground state (4 atoms, 108 k-points): 3.5 min on 4 vCPUs (AMD EPYC).", "pydefect, finite-size charge corrections, 109 runs: 2 to 4 s each on 4 vCPUs, summing to 4.2 min.", "Its runs, timed or not, include those on the perfect crystal, and any on an element, but not those behind its hull of competing phases."]}}